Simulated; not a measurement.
{"material": "amorphous SiO₂/largely crystalline HfO₂ with an oxide layer of 75% Al and 25% Ga", "family": "dipole layers between amorphous silica and largely crystalline hafnia", "design": {"dopant": "Ga", "codopant": "Al", "share": 75}, "added_cations_1e14_per_cm2": {"Al": 5.44, "Ga": 1.81}, "method": "Learned potentials made this structure. NEP89 quenched the two films, and PET-MAD relaxed them, and then, with every mass set to 25 u, melted the middle of the stack at 5000 K, held it at 3200 K for 4.5 ps, cooled it to 1400 K in 9 ps and then to 100 K, and relaxed it. r²SCAN at 500 eV (PAW, Γ point, dipole correction) then relaxed it for up to 12 steps, towards 0.12 eV/Å. Atoms tagged 0 stayed where the potentials put them, and those tagged 2 moved as one body. The undoped stacks' and crystalline oxides' values were calculated beforehand in the DFT code, with the same PAW files. A threshold shift is the vacuum step of a blank, which is the same stack with a layer of HfO₂, less this stack's.", "check_against_measurements": "This method missed its check: for six elements, differences between mean shifts were 0.32 V off, where 0.25 was allowed and predicting no change gives 0.44. That supports a large change's direction, and not its size. The other quantities are unchecked. Measured with Al alone, in other stacks: +40 mV for each 10¹⁴/cm² (Suarez-Segovia et al., IEEE Electron Device Letters), and +0.12 V for 0.56 nm of its oxide (Zheng et al., IEEE Transactions on Electron Devices, 2022). No measured shift was compared for Ga.", "limits": "There is no silicon channel, gate metal or fixed charge, and the layer was put at the interface by hand. The potentials have no explicit long-range electrostatics. PET-MAD's energies favour large dipoles more than r²SCAN's do, so it probably exaggerates differences between layers. The slab's free faces can set its gap. The melt's height is fixed by an assumed volume for each oxide, which the added thickness mostly repeats.", "note": "This is one small glass. Its step scatters from glass to glass by 0.6 to 1.2 V, depending on the layer, so only the mean of many is a prediction. A state's shares are as the DFT code divides it among the atoms, and another division would give other shares.", "zero_of_the_shifts": "The blank only adds HfO₂ to HfO₂, which should shift nothing, yet its vacuum step lies 0.26 ± 0.05 V from that of the stack with no layer, for an unknown cause. So the zero of these shifts is unsure by about that much, and those from the blank were mostly more negative than the measured ones.", "threshold_shift_of_all_cells_V": {"mean": 0.193, "standard_error": 0.076, "cells": 128, "mean_from_the_stack_with_no_layer": 0.458}, "r2SCAN": {"vacuum_step_hafnia_less_silica_eV": -2.882, "slab_gap_eV": 3.53, "highest_filled_state_shares": {"Si": 0.02, "O": 0.95, "Hf": 0.0, "Al": 0.02, "Ga": 0.0}, "lowest_empty_state_shares": {"Si": 0.0, "O": 0.41, "Hf": 0.59, "Al": 0.0, "Ga": 0.01}, "threshold_shift_V": 1.041, "largest_force_left_eV_per_angstrom": 0.094, "dopants": {"Al": {"effective_coordination_number": 3.8, "oxygen_bond_angstrom": 1.752, "share_of_its_oxygens_on_Si": 0.32, "share_of_its_oxygens_on_Hf": 0.47}, "Ga": {"effective_coordination_number": 4.31, "oxygen_bond_angstrom": 1.878, "share_of_its_oxygens_on_Si": 0.0, "share_of_its_oxygens_on_Hf": 0.78}}, "Si_O_Si_bridges": 45, "oxygens_on_one_Si": 6, "O_O_bonds": 0}, "structure_from_the_learned_potentials": {"cell_angstrom": [10.5, 10.5, 29.0], "elements": "Si O O O O Si Si O O O Si O Si O O Si Si O Si Si O O O O O O O Si O O Si O O O O O O O Si O Si Si O O Si O Si O O O O Si O O O O Si O O O Si O O Si O O Si O O Si Si Si O O O O Hf O O Hf Hf O O O O O Hf O O O O O Hf O O O Hf O O O O O O Hf O O Hf Hf Hf O O O O O Hf O O Hf Hf Hf O O Hf O O Hf O O O O Hf Hf O O Hf O Hf O Hf Hf O Hf Hf O O O Al Al O O Al O Ga O O O Ga Al Al O Al O O O", "tags": "11111010010010001101010101001101001111001001101010010010000111100101101111211121121112111212112221221111212212122111111222222121212211222212222211111111111111111111", "positions_angstrom": [[5.645, 4.117, 13.017], [7.596, 8.41, 12.375], [2.666, 8.427, 11.076], [0.102, 8.379, 11.798], [6.707, 5.16, 12.349], [1.683, 9.349, 6.183], [9.102, 6.99, 9.808], [3.358, 4.165, 8.778], [4.925, 0.256, 5.94], [8.655, 8.52, 10.14], [9.61, 0.079, 6.367], [5.833, 0.377, 8.407], [3.589, 2.586, 11.631], [0.012, 7.313, 9.059], [5.95, 8.423, 5.611], [5.747, 9.278, 8.677], [8.476, 2.342, 10.309], [2.212, 3.358, 12.018], [7.364, 8.308, 6.455], [6.877, 1.249, 12.81], [2.105, 6.207, 8.026], [8.886, 4.519, 13.415], [8.967, 1.576, 6.189], [10.421, 1.945, 13.419], [4.511, 8.769, 7.731], [5.821, 9.082, 10.261], [7.072, 8.589, 8.038], [4.584, 9.181, 6.137], [9.994, 1.819, 10.722], [3.824, 1.357, 12.594], [1.116, 0.447, 8.488], [4.664, 3.786, 11.754], [8.209, 4.13, 6.879], [3.106, 8.949, 5.459], [1.254, 8.268, 16.324], [3.077, 6.076, 12.43], [7.431, 1.541, 11.277], [5.995, 10.37, 12.619], [8.014, 2.541, 7.111], [8.266, 6.064, 8.779], [9.006, 8.867, 11.686], [0.682, 6.831, 7.654], [0.907, 7.991, 6.576], [1.307, 0.196, 12.174], [6.113, 8.926, 11.868], [1.533, 2.036, 8.473], [10.346, 1.056, 12.112], [8.243, 2.182, 8.683], [1.545, 5.279, 10.505], [2.145, 10.183, 7.494], [6.48, 2.259, 6.703], [1.338, 9.278, 11.22], [10.131, 0.107, 7.924], [10.202, 5.732, 6.998], [6.232, 2.634, 13.335], [7.892, 6.78, 6.286], [8.597, 5.654, 7.23], [3.987, 2.076, 7.513], [8.492, 9.428, 6.047], [8.997, 6.25, 11.269], [1.921, 4.961, 12.094], [3.855, 6.442, 10.005], [8.411, 3.875, 10.77], [5.31, 1.259, 7.144], [0.48, 10.253, 5.489], [3.539, 1.972, 10.126], [3.064, 2.584, 8.711], [1.129, 10.092, 9.849], [4.998, 7.799, 12.194], [2.675, 5.5, 9.346], [3.69, 7.205, 11.447], [8.278, 4.951, 11.993], [2.852, 9.16, 13.554], [0.031, 2.721, 19.067], [1.928, 9.287, 21.727], [7.813, 0.982, 14.132], [7.322, 9.266, 18.425], [7.3, 2.654, 19.822], [8.926, 9.287, 21.725], [3.842, 9.59, 18.208], [1.926, 6.687, 19.504], [3.678, 8.961, 23.539], [9.031, 8.015, 18.062], [2.082, 3.0, 17.696], [1.86, 5.573, 17.728], [1.923, 1.314, 21.525], [0.246, 4.061, 17.462], [0.158, 5.614, 19.862], [3.72, 5.368, 19.805], [5.427, 4.036, 21.725], [7.246, 0.122, 19.933], [8.928, 4.039, 21.729], [5.398, 6.705, 19.208], [3.646, 7.881, 19.287], [3.676, 1.268, 23.48], [0.176, 6.52, 23.49], [3.678, 10.4, 22.009], [5.657, 8.192, 17.78], [7.177, 6.519, 23.485], [1.928, 4.039, 21.724], [7.158, 9.696, 16.293], [5.506, 0.23, 18.123], [3.636, 0.209, 19.904], [5.48, 1.672, 19.494], [0.18, 3.709, 23.539], [6.99, 5.322, 19.623], [5.426, 7.815, 23.115], [0.176, 10.402, 22.01], [8.944, 1.49, 19.41], [7.176, 3.709, 23.541], [0.196, 0.263, 19.827], [0.176, 8.963, 23.538], [8.924, 1.315, 21.529], [3.654, 2.669, 19.654], [3.716, 4.098, 18.189], [8.875, 4.898, 17.991], [5.777, 7.306, 15.088], [8.274, 0.845, 16.008], [8.805, 6.475, 19.345], [8.926, 7.815, 23.116], [8.928, 6.566, 21.531], [3.678, 6.519, 23.487], [5.426, 2.564, 23.115], [5.424, 1.314, 21.529], [0.176, 1.269, 23.482], [1.877, 1.546, 19.331], [7.175, 8.96, 23.54], [3.045, 6.651, 15.415], [5.424, 6.562, 21.532], [7.126, 7.763, 19.753], [8.927, 2.564, 23.115], [1.926, 7.816, 23.119], [0.019, 3.12, 15.673], [8.192, 2.351, 17.383], [0.177, 5.154, 22.016], [5.428, 9.286, 21.723], [3.678, 5.153, 22.014], [7.178, 1.268, 23.486], [0.226, 9.473, 17.728], [7.177, 5.151, 22.013], [1.926, 6.566, 21.534], [1.927, 2.564, 23.111], [7.178, 10.402, 22.012], [3.677, 3.71, 23.539], [2.195, 1.035, 14.92], [4.987, 4.666, 14.388], [2.73, 0.377, 13.444], [4.747, 6.002, 15.464], [0.912, 8.231, 19.09], [4.092, 9.384, 16.166], [1.489, 6.503, 16.199], [4.829, 5.66, 17.35], [2.799, 8.534, 15.164], [0.106, 5.539, 15.853], [9.221, 10.386, 12.178], [8.93, 0.02, 17.993], [7.327, 3.814, 18.333], [5.737, 8.696, 16.002], [0.603, 1.558, 15.001], [10.185, 0.318, 15.903], [10.286, 4.482, 14.396], [2.011, 0.065, 17.901], [5.536, 3.207, 18.024], [0.936, 5.13, 13.314]]}, "structure_after_r2SCAN": {"cell_angstrom": [10.5, 10.5, 29.0], "elements": "Si O O O O Si Si O O O Si O Si O O Si Si O Si Si O O O O O O O Si O O Si O O O O O O O Si O Si Si O O Si O Si O O O O Si O O O O Si O O O Si O O Si O O Si O O Si Si Si O O O O Hf O O Hf Hf O O O O O Hf O O O O O Hf O O O Hf O O O O O O Hf O O Hf Hf Hf O O O O O Hf O O Hf Hf Hf O O Hf O O Hf O O O O Hf Hf O O Hf O Hf O Hf Hf O Hf Hf O O O Al Al O O Al O Ga O O O Ga Al Al O Al O O O", "tags": "11111010010010001101010101001101001111001001101010010010000111100101101111211121121112111212112221221111212212122111111222222121212211222212222211111111111111111111", "positions_angstrom": [[5.584, 4.138, 12.934], [7.58, 8.455, 12.368], [2.636, 8.439, 11.031], [0.086, 8.422, 11.829], [6.616, 5.233, 12.305], [1.683, 9.349, 6.183], [9.096, 6.999, 9.797], [3.358, 4.165, 8.778], [4.925, 0.256, 5.94], [8.656, 8.534, 10.129], [9.61, 0.079, 6.367], [5.833, 0.377, 8.407], [3.546, 2.599, 11.617], [0.012, 7.313, 9.059], [5.95, 8.423, 5.611], [5.747, 9.278, 8.677], [8.427, 2.37, 10.282], [2.176, 3.37, 12.023], [7.364, 8.308, 6.455], [6.804, 1.26, 12.713], [2.105, 6.207, 8.026], [8.765, 4.493, 13.352], [8.967, 1.576, 6.189], [10.356, 2.006, 13.387], [4.511, 8.769, 7.731], [5.811, 9.06, 10.255], [7.072, 8.589, 8.038], [4.584, 9.181, 6.137], [9.956, 1.916, 10.715], [3.804, 1.414, 12.633], [1.116, 0.447, 8.488], [4.611, 3.814, 11.672], [8.209, 4.13, 6.879], [3.106, 8.949, 5.459], [1.08, 8.185, 16.144], [2.993, 6.115, 12.434], [7.382, 1.509, 11.197], [5.921, 10.378, 12.579], [8.014, 2.541, 7.111], [8.266, 6.064, 8.779], [8.993, 8.905, 11.666], [0.682, 6.831, 7.654], [0.907, 7.991, 6.576], [1.277, 0.279, 12.152], [6.081, 8.924, 11.853], [1.533, 2.036, 8.473], [10.314, 1.118, 12.07], [8.243, 2.182, 8.683], [1.524, 5.279, 10.492], [2.145, 10.183, 7.494], [6.48, 2.259, 6.703], [1.328, 9.316, 11.238], [10.131, 0.107, 7.924], [10.202, 5.732, 6.998], [6.216, 2.671, 13.224], [7.892, 6.78, 6.286], [8.597, 5.654, 7.23], [3.987, 2.076, 7.513], [8.492, 9.428, 6.047], [8.969, 6.26, 11.261], [1.863, 4.97, 12.085], [3.849, 6.43, 10.022], [8.267, 3.896, 10.735], [5.31, 1.259, 7.144], [0.48, 10.253, 5.489], [3.503, 1.953, 10.133], [3.064, 2.584, 8.711], [1.101, 10.116, 9.863], [4.949, 7.816, 12.2], [2.675, 5.5, 9.346], [3.646, 7.22, 11.437], [8.182, 4.982, 11.942], [2.72, 9.218, 13.463], [-0.172, 2.64, 18.948], [1.726, 9.206, 21.557], [7.747, 0.995, 14.029], [7.16, 9.176, 18.262], [7.099, 2.583, 19.693], [8.724, 9.206, 21.556], [3.646, 9.523, 18.051], [1.757, 6.619, 19.336], [3.476, 8.88, 23.37], [8.863, 7.927, 17.913], [1.87, 2.942, 17.585], [1.719, 5.52, 17.57], [1.722, 1.233, 21.356], [0.072, 4.05, 17.389], [-0.026, 5.523, 19.663], [3.534, 5.284, 19.648], [5.225, 3.954, 21.556], [7.045, 0.036, 19.764], [8.726, 3.958, 21.559], [5.208, 6.627, 19.036], [3.471, 7.806, 19.135], [3.475, 1.187, 23.31], [-0.026, 6.439, 23.32], [3.477, 10.319, 21.839], [5.475, 8.136, 17.634], [6.976, 6.438, 23.315], [1.726, 3.958, 21.554], [6.984, 9.651, 16.147], [5.288, 0.169, 17.958], [3.439, 0.131, 19.749], [5.284, 1.594, 19.329], [-0.022, 3.628, 23.369], [6.787, 5.236, 19.49], [5.225, 7.733, 22.946], [-0.026, 10.321, 21.84], [8.741, 1.416, 19.248], [6.974, 3.628, 23.371], [0.002, 0.184, 19.681], [-0.026, 8.881, 23.369], [8.723, 1.234, 21.359], [3.463, 2.592, 19.494], [3.526, 4.015, 18.032], [8.65, 4.812, 17.851], [5.642, 7.25, 14.986], [8.146, 0.776, 15.883], [8.602, 6.388, 19.178], [8.724, 7.734, 22.946], [8.726, 6.485, 21.362], [3.477, 6.438, 23.318], [5.225, 2.482, 22.945], [5.223, 1.233, 21.359], [-0.025, 1.188, 23.312], [1.67, 1.472, 19.175], [6.973, 8.879, 23.37], [2.906, 6.588, 15.286], [5.223, 6.481, 21.362], [6.945, 7.673, 19.588], [8.725, 2.482, 22.945], [1.724, 7.735, 22.95], [-0.18, 3.046, 15.649], [7.967, 2.239, 17.285], [-0.024, 5.073, 21.847], [5.226, 9.204, 21.554], [3.476, 5.071, 21.844], [6.976, 1.187, 23.316], [0.053, 9.394, 17.54], [6.976, 5.07, 21.844], [1.724, 6.485, 21.365], [1.725, 2.483, 22.942], [6.976, 10.321, 21.842], [3.475, 3.629, 23.37], [2.116, 1.123, 14.9], [4.88, 4.602, 14.312], [2.667, 0.447, 13.439], [4.611, 5.951, 15.345], [0.77, 8.161, 18.902], [3.916, 9.322, 16.02], [1.33, 6.424, 16.024], [4.67, 5.594, 17.222], [2.644, 8.45, 15.007], [-0.069, 5.462, 15.764], [9.206, 10.434, 12.123], [8.767, -0.072, 17.846], [7.119, 3.731, 18.184], [5.565, 8.658, 15.861], [0.494, 1.535, 14.962], [10.072, 0.239, 15.776], [10.161, 4.38, 14.311], [1.818, 0.002, 17.748], [5.345, 3.131, 17.874], [0.855, 5.096, 13.304]]}, "run_times": ["melt and quench of 2 cells with the learned potential PET-MAD, 64 runs (164 atoms): 2,020 to 6,448 s each on 4 vCPUs (AMD EPYC, Intel Xeon).", "r²SCAN relaxation, 128 runs (164 atoms): 102 to 666 s each on 16 vCPUs (AMD EPYC, Intel Xeon).", "HSE06 single point, 4 runs (164 atoms): 408 to 1,128 s each on 16 vCPUs (AMD EPYC, Intel Xeon)."]}